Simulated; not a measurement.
{"formula": "Au3Ge2", "space_group": "Cmcm", "property": "orbital make-up of the electronic states", "method": {"name": "r²SCAN, with Löwdin's projections of the states", "program": "our DFT code", "known_error": "In our tests on 61 crystals, our DFT code and VASP agreed within 0.05 eV on a centre and 1 point on a share nine times in ten, but another choice of orbitals often changes a share by 10 to 60% of itself, and typically moves a centre by 0.1 eV, or by 0.3 for an early metal's d and 0.7 for a metal's p."}, "notes": ["Our DFT code projects the states on free atoms' orbitals, made orthogonal by Löwdin's method, and our own script averages over energy, so counts and shares are approximate.", "A shell's centre is the mean energy of the middle 80% of its filled states, over all its element's atoms, and its marks are the means around their 10% and 90% points. Its count includes its share of the bonds, so a formally empty shell has one too.", "Energies are from the Fermi level, and states are counted down to −12 eV, or −17 for Ge 4s and Ge 4p. A shell may have gaps between its marks, so its centre is a mean and needn't be a level. Weight in a distant band can pull a mark far out, and the centre too.", "Densities of states are of both spins, and are converged to about 5%, except beside narrow peaks and in dips. Those at the Fermi level are averaged over about 0.1 eV, so beside a steep edge they take in its tail.", "The rest of the states lies in shells that aren't named, such as most elements' outer s, or in no orbital, as between the atoms. Most metals' empty p shells aren't projected on, so their neighbours' counts and shares take in part of that weight.", "These states are calculated without spin–orbit coupling, which would split Au 5d."], "caution": "The crystal's structure or ground state is in some doubt; see the notes after the results.", "values": {"filled_shells": {"Au 5d": {"electrons_per_atom": 9.6, "centre_eV": -5.06, "lower_mark_eV": -6.7, "upper_mark_eV": -3.3}, "Ge 4s": {"electrons_per_atom": 1.7, "centre_eV": -8.46, "lower_mark_eV": -10.9, "upper_mark_eV": -1.8}, "Ge 4p": {"electrons_per_atom": 2.8, "centre_eV": -4.0, "lower_mark_eV": -7.2, "upper_mark_eV": -0.6}}, "states_at_the_fermi_level_per_eV_per_atom": 0.36, "mean_states_per_eV_per_atom_in_ranges_from_the_fermi_level": {"−1.5 to 0 eV": 0.36, "−0.3 to 0 eV": 0.34, "0 to 0.3 eV": 0.39, "0 to 1.5 eV": 0.38}, "shares_at_the_fermi_level_percent": {"Ge 4p": 55, "Au 5d": 20, "Ge 4s": 8, "the rest": 17}, "states_at_the_fermi_level_per_eV_per_atom_of_its_element": {"Au 5d": 0.12, "Ge 4s": 0.07, "Ge 4p": 0.5}}, "structure": {"cell": {"a": 3.846, "b": 12.801, "c": 7.704}, "sites": [["Au", "4c", 0, 0.4633, 0.25], ["Au", "8f", 0, 0.3368, 0.5653], ["Ge", "4a", 0, 0, 0], ["Ge", "4c", 0, 0.259, 0.25]], "relaxed_in": "r²SCAN", "starting_structure": "a calculated one from the Alexandria database"}, "ground_state": {"method": "r²SCAN", "program": "our DFT code", "energy_above_hull_meV_per_atom": 126, "magnetic_order": "none"}, "notes_on_the_results": {"notes": ["Within 1.5 eV of the Fermi level the density of states, per eV and atom and averaged over about 0.1 eV, is highest (0.42) at +1.15 eV. Within 1.5 eV of the Fermi level it is lowest (0.32) at +0.55 eV.", "The remaining notes are on the crystal's structure and ground state.", "Another structure of this formula, one from Alexandria in space group P-1, lies 9 meV per atom below the crystal."]}, "run_times": {"this_property": ["Our DFT code, r²SCAN single point with density of states (10 atoms, 500 k-points, 2,916-point k-mesh for the density of states): 58 s on 16 vCPUs (Intel Xeon)."]}}